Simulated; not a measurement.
{"formula": "Bi3ScS6", "space_group": "R-3", "property": "Seebeck coefficient against doping and temperature", "of": {"carriers": "electrons"}, "method": {"name": "Boltzmann equation at a constant relaxation time, on r²SCAN's bands with spin–orbit coupling and without rVV10", "program": "The DFT code and BoltzTraP2 26.3.1", "known_error": "In our only tests with gaps over 1 eV in r²SCAN, on three oxides and TiCoSb, whose gaps reach 2.2 eV, it fell short of all 14 measured coefficients, typically by a third. Our checks add no k-points between the lines that a note describes, so a value can occasionally be off by several times what they show, above all where many bands cross near an edge, as in a supercell."}, "notes": ["Each mass is that of one parabolic band with as many electrons and the same conductivity or Seebeck coefficient.", "The values without an axis are for grains of all orientations side by side.", "While one sign of carrier conducts, the coefficient depends on how the relaxation time changes with energy, and not on its length. The second set of values has scattering in proportion to the density of states, which in doped crystals missed measurements by more, nearly always falling short, and sometimes had the wrong sign.", "The highest power factor is sought among the dopings of 10¹⁷ to 10²¹ per cm³ that give the coefficient the carriers' own sign, and leave the Fermi level within 0.5 eV of the gap.", "Doping only moves the Fermi level in the static crystal's bands, which is crude at 10²¹ per cm³. Phonon drag and polarons are left out, and whether the crystal can be so doped or so heated isn't calculated.", "The remaining notes are on the crystal's structure and ground state.", "Without spin–orbit coupling, the gap in r²SCAN+rVV10 of a compound of Pb, Bi or Po can be far wider than the real one, as it is in PbTe and Bi₂Te₃.", "With spin–orbit coupling a gap in r²SCAN+rVV10 is usually too narrow, so it needn't be nearer the real one than the gap without."], "caution": "Some of these results are doubtful; see the notes after them.", "structure": {"cell": {"a": 11.742, "c": 13.084}, "sites": [["Bi", "18f", 0.0562, 0.2656, 0.1986], ["Sc", "3a", 0, 0, 0], ["Sc", "3b", 0, 0, 0.5], ["S", "18f", 0.0297, 0.1985, 0.3957], ["S", "18f", 0.0323, 0.1896, 0.8828]], "relaxed_in": "r²SCAN+rVV10", "starting_structure": "a calculated one from the Alexandria database"}, "values": {"net_doping_per_cm3": [1e+18, 1e+19, 1e+20, 1e+21], "seebeck_coefficient_microvolt_per_K": {"300 K": [-603, -406, -215, -45], "600 K": [-670, -471, -273, -77], "900 K": [-683, -502, -303, -104]}, "seebeck_coefficient_with_scattering_by_density_of_states_microvolt_per_K": {"300 K": [-550, -353, -172, -16], "600 K": [-633, -435, -239, -51], "900 K": [-665, -474, -276, -81]}, "seebeck_coefficient_by_axis_microvolt_per_K": {"a": {"300 K": [-605, -408, -215, -38], "600 K": [-665, -467, -269, -69], "900 K": [-680, -497, -298, -99]}, "c": {"300 K": [-596, -399, -213, -69], "600 K": [-684, -485, -289, -98], "900 K": [-694, -516, -318, -118]}}, "conductivity_over_relaxation_time_1e18_per_ohm_m_s": {"300 K": [0.015, 0.15, 1.4, 10], "600 K": [0.011, 0.11, 1.1, 8.2], "900 K": [0.0089, 0.088, 0.85, 6.5]}, "conductivity_over_relaxation_time_by_axis_1e18_per_ohm_m_s": {"a": {"300 K": [0.018, 0.18, 1.7, 12], "600 K": [0.013, 0.13, 1.3, 9.0], "900 K": [0.01, 0.099, 0.96, 7.1]}, "c": {"300 K": [0.01, 0.1, 0.92, 7.7], "600 K": [0.0079, 0.079, 0.77, 6.5], "900 K": [0.0066, 0.065, 0.64, 5.3]}}, "undoped_seebeck_coefficient_microvolt_per_K": {"900 K": null}, "undoped_seebeck_coefficient_with_scattering_by_density_of_states_microvolt_per_K": {"900 K": -293}, "undoped_seebeck_coefficient_by_axis_microvolt_per_K": {"a": {"900 K": null}, "c": {"900 K": 199}}, "undoped_conductivity_over_relaxation_time_1e18_per_ohm_m_s": {"900 K": 0.0017}, "undoped_conductivity_over_relaxation_time_by_axis_1e18_per_ohm_m_s": {"a": {"900 K": 0.0018}, "c": {"900 K": 0.0014}}, "undoped_carriers_of_each_sign_per_cm3": {"900 K": 8.6e+16}, "fermi_level_above_the_conduction_band_bottom_eV": {"300 K": [-0.12, -0.06, 0.01, 0.13], "600 K": [-0.3, -0.18, -0.05, 0.11], "900 K": [-0.49, -0.32, -0.13, 0.09]}, "conductivity_mass_in_electron_masses": {"300 K": [1.9, 1.9, 2.0, 2.7], "600 K": [2.5, 2.5, 2.5, 3.4], "900 K": [3.2, 3.2, 3.3, 4.3]}, "seebeck_mass_in_electron_masses": {"300 K": [2.3, 2.3, 2.3, 1.5], "600 K": [2.0, 2.0, 1.9, 1.3], "900 K": [1.7, 1.7, 1.6, 1.3]}, "highest_power_factor_over_relaxation_time_1e10_W_per_m_K2_s": {"300 K": 7.1, "600 K": 10, "900 K": 11}, "doping_at_that_power_factor_per_cm3": {"300 K": 2e+20, "600 K": 3e+20, "900 K": 4e+20}, "seebeck_coefficient_at_that_power_factor_microvolt_per_K": {"300 K": -164, "600 K": -188, "900 K": -194}, "gap_of_these_bands_eV": 1.44}, "ground_state": {"method": "r²SCAN+rVV10", "program": "dft", "energy_above_hull_meV_per_atom": 62, "magnetic_order": "none"}, "notes_on_the_results": {"notes": ["The undoped crystal's own electrons and holes change the coefficient by 10 μV/K or more up to 10¹⁸ per cm³ at 900 K, and the second set's often at heavier doping and lower temperature too. Those values hang on the gap, and on giving electrons and holes the same relaxation time. r²SCAN usually makes a gap too narrow. HSE06 gives these bands a gap of 1.78 eV.", "The bands have a gap of 1.44 eV, against a gap of 1.96 eV without spin–orbit coupling.", "Within 0.3 eV of their bottom, the conduction bands have minima at a point near k = (0, 0, 0.5) (2 valleys). Here k is in the reciprocal axes of the conventional cell. Valleys with a barrier of under 15 meV between them count as one. Where two bands cross, the interpolation can make the crossing look like a valley.", "The sums count the calculated bands' states within 1.2 eV of the band edges, with BoltzTraP2's limit on the Fermi function's argument (fd._FD_XMAX) set to 60. For the second set, our script finds the mean squared velocity at each energy in bins of 0.005 meV, on up to eight randomly shifted k-meshes.", "BoltzTraP2 interpolated the bands from 2,702 k-points that symmetry leaves distinct, and misses further points near the edges by about 1 meV. The crystal's lattice planes lie up to 8.0 Å apart, so each k-point near a band edge was put on a line of 16 across the zone, at right angles to those planes. As a check, the sums were repeated with lines of half as many, with other random shifts. That changes the given tables of Seebeck coefficients and conductivities by 2% or less, with a coefficient's size taken as at least 86 μV/K and at most 500. Any that it changes by over 5%, or doesn't give, is null, as is an axis's coefficient wherever its conductivity is. So is any mass or power factor that rests on one, or itself changes by over 10%, or whose best doping isn't settled.", "The undoped values hang on the gap, and the coefficient above all on the assumption that electrons and holes have the same relaxation time. At 900 K they hold only for a perfect crystal, since a real one's defects can outnumber so few carriers. At 300 and 600 K so few carriers cross the gap that they aren't given."]}, "run_times": {"this_property": ["r²SCAN single point, 2 runs (20 atoms): 5 s (3×3×3 k-mesh) and 9 s (81 k-points) on 4 vCPUs (AMD EPYC 9R45).", "r²SCAN single point with band energies (20 atoms, 3×3×3 k-mesh, bands at 48 k-points): 3 s on one H100 GPU.", "r²SCAN single point with band energies, 2 runs (20 atoms, 3×3×3 k-mesh): 13 s (bands at 19 k-points) and 81 s (bands at 31 k-points) on 4 vCPUs (AMD EPYC).", "r²SCAN+SOC single point with band energies, 3 runs (20 atoms, 3×3×3 k-mesh): from 19 s (bands at 15 k-points) to 1.9 min (bands at 125 k-points) on 16 vCPUs, summing to 3.6 min.", "r²SCAN+SOC single point with band energies, 12 runs (20 atoms, 3×3×3 k-mesh): from 2.1 min to 9.5 min (both of those: bands at 208 k-points) on 16 vCPUs (Intel Xeon), summing to 45 min.", "BoltzTraP2, band interpolation and Boltzmann transport, 2 runs (20 atoms, 18 bands): 20 s (1,250 irreducible k-points) and 63 s (2,702 irreducible k-points) on 4 vCPUs (Intel Xeon).", "BoltzTraP2, band interpolation and search for valleys (20 atoms, 18 bands, 211 irreducible k-points): 2 s on 4 vCPUs (AMD EPYC).", "Together these used 13 vCPU-hours and 3 s of an H100."]}}